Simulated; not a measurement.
{"formula": "MgTiO3", "space_group": "R-3", "property": "dielectric response", "method": {"name": "r²SCAN perturbation theory, at 0 K", "program": "dft", "known_error": "In our tests against measurements, in r²SCAN, electronic permittivities under 5, in transition metals' compounds, were typically 10% off (4 crystals), and static ones under 20 were 4% off (85, mostly measured at room temperature)."}, "notes": ["The indices and the reflectance, at normal incidence, hold well below the gap and above the vibrations, and the polarisability is by Clausius and Mossotti's relation. A single permittivity is a mean over directions, and the single index and the reflectance follow from the mean electronic permittivity. The principal indices are listed lowest first, and the birefringence is their spread.", "Tensors have x along a and y in the plane of a and b, and a Born tensor is that of the atom at its site's listed position, with a row for each direction of the field.", "The listed frequencies are harmonic, at Γ and transverse, with each degenerate set given once. Stability away from Γ wasn't calculated.", "The remaining notes are on the crystal's structure and ground state.", "In a wide-gap oxide of Ti, V, Nb, Ta, Mo or W, the gap in r²SCAN is typically 0 to 15% below the measured edge of absorption, by our tests."], "values": {"static_permittivity": 18.0, "electronic_permittivity": 4.38, "ionic_permittivity": 13.6, "refractive_index": 2.09, "principal_refractive_indices": [1.909, 2.18, 2.18], "birefringence": 0.271, "reflectance_below_the_gap": 0.125, "electronic_polarisability_Å3_per_formula_unit": 6.47, "static_permittivity_tensor": [[21.1, 0, 0], [0, 21.1, 0], [0, 0, 11.7]], "electronic_permittivity_tensor": [[4.75, 0, 0], [0, 4.75, 0], [0, 0, 3.64]], "born_charges_e": [{"site": "Mg", "mean": 2.4, "tensor": [[2.26, 0.03, 0], [-0.03, 2.26, 0], [0, 0, 2.68]]}, {"site": "Ti", "mean": 4.65, "tensor": [[5.51, 0.04, 0], [-0.04, 5.51, 0], [0, 0, 2.94]]}, {"site": "O", "mean": -2.35, "tensor": [[-3.31, -0.63, 0.45], [-0.58, -1.87, -0.26], [0.43, -0.3, -1.87]]}], "infrared_active_frequencies_cm-1": [269, 310, 326, 410, 446, 506, 552, 713], "permittivity_that_each_adds": [3.6, 1.96, 4.34, 0.18, 1.45, 0.44, 1.5, 0.1], "other_optical_frequencies_cm-1": [227, 287, 307, 324, 353, 398, 487, 494, 648, 717], "highest_polar_longitudinal_frequency_cm-1": 815}, "measured": ["The measured highest Raman-active phonon that isn't an LO mode is 714 cm⁻¹, at room temperature, by Raman spectroscopy, on a polycrystal (Okada et al., American Mineralogist, 2008).", "The measured static permittivity is 18.2, by microwave dielectric measurement, on a polycrystal (Mali et al., Journal of Materials Chemistry C, 2024).", "A measured frequency includes anharmonicity, which a harmonic one leaves out, and a mode that the measurement doesn't see can lie higher.", "A static permittivity can change greatly with temperature where a phonon is soft.", "Measured: refractive index 2.19 (geikielite (hexagonal), mean index).", "Measured: static permittivity 17.", "Measured: static permittivity 16 (microwave circulator material).", "Measured: static permittivity 17 (ceramic, at 5 GHz)."], "structure": {"cell": {"a": 5.054, "c": 13.879}, "sites": [["Mg", "6c", 0, 0, 0.1454], ["Ti", "6c", 0, 0, 0.356], ["O", "18f", 0.0177, 0.3717, 0.92]], "relaxed_in": "r²SCAN", "starting_structure": "a measured one from the Crystallography Open Database"}, "ground_state": {"method": "r²SCAN", "program": "dft", "energy_above_hull_meV_per_atom": 0, "magnetic_order": "none"}, "notes_on_the_results": {"notes": ["Of the 13.6 that the ions add to the mean permittivity, 4.34 comes from the vibration at 326 cm⁻¹ (kinetic energy 55% Mg and 38% O), 3.60 from that at 269 cm⁻¹ (43% O, 36% Ti and 22% Mg) and 1.96 from that at 310 cm⁻¹ (57% O and 42% Mg). The polar vibrations' mean frequency, weighted by what each adds and taken over inverse squares, is 328 cm⁻¹.", "The lowest optical vibration's kinetic energy is 76% Ti and 21% Mg, and the highest one's 98% O.", "The structure's symmetry forbids piezoelectricity."]}, "run_times": {"this_property": ["r²SCAN DFPT Γ-point phonons, permittivity and Born charges with their ground state (10 atoms, 98 k-points): 79 s on 16 vCPUs (Intel Xeon)."]}}